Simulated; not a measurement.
{"formula": "La4AuIn", "space_group": "P2_1/m", "property": "optical response and colour of a metal", "method": {"name": "r²SCAN", "program": "dft", "known_error": "In our tests on 21 metals, its reflectance near 633 nm missed the measured one by 4 percentage points in the median, but by 19 to 28 in copper, TiN and AuAl₂, and in an earlier test by 38 in VN."}, "notes": ["The spectrum is that of independent particles, without local fields or spin–orbit coupling. The free electrons' damping isn't calculated, but taken as 0.1 eV. The transitions between bands are smeared by 0.1 eV, and their lifetimes, which would smooth peaks and dips, are left out.", "A reflectance is a flat surface's at normal incidence, and the colour is that of its mirror reflection in daylight. They and ε are means over polarisations. The film is free-standing and has that mean ε, and the sunlight is AM1.5G. The sphere is far smaller than the wavelength, and a value for a range is a mean over photon energy.", "r²SCAN misplaces the f levels of La, so the transitions from or to them are unreliable.", "The lowest plasmon is taken as the first energy at which ε₁ rises through zero with an ε₂ under 2, or under 5 if that zero is sharp. The strongest peak of energy loss can lie far higher. Over 8 eV ε₁ often grazes zero, so the plasmon can be many eV wide, and another zero could have counted. Its energy hasn't been tested against measurement."], "values": {"unscreened_plasma_energy_of_free_electrons_eV": 2.13, "least_unscreened_plasma_energy_over_polarisations_eV": 2.0, "polarisation_of_plasmon_and_onset": "in the direction in which the crystal conducts best", "lowest_plasmon_eV": 11.41, "interband_onset_eV": null, "reflectance_percent": {"450 nm": 57, "550 nm": 63, "633 nm": 64, "650 nm": 64}, "permittivity_at_633_nm": {"ε1": -8.5, "ε2": 22}, "interband_ε2": {"0.5 eV": 83, "0.75 eV": 52, "1 eV": 42, "1.25 eV": 37, "1.5 eV": 30, "2 eV": 21, "3 eV": 8.6, "5 eV": 5.5}, "plasmonic_quality_−ε1/ε2_at_633_nm": 0.39, "colour_CIELAB": {"L*": 83, "a*": -1, "b*": 5, "C*": 5}, "sunlight_absorbed_by_an_opaque_piece_percent": 37, "daylight_through_a_10_nm_film_percent": 25, "width_of_hyperbolic_range_eV": 0.0, "absorption_of_a_small_sphere_in_water_um2_per_um3": {"400 to 700 nm": 20, "700 to 1350 nm": 4.4}, "mean_interband_ε2_from_800_to_2500_nm": 45}, "structure": {"cell": {"a": 5.659, "b": 7.373, "c": 9.218, "beta": 98.93}, "sites": [["La", "2e", 0.1766, 0.25, 0.0483], ["La", "2e", 0.7905, 0.25, 0.6227], ["La", "4f", 0.323, 0.5225, 0.7262], ["Au", "2e", 0.6604, 0.25, 0.9444], ["In", "2e", 0.2265, 0.25, 0.4134]], "relaxed_in": "r²SCAN", "starting_structure": "a calculated one from the Alexandria database"}, "ground_state": {"method": "r²SCAN", "program": "dft", "energy_above_hull_meV_per_atom": 37, "magnetic_order": "none"}, "notes_on_the_results": {"notes": ["The free electrons' plasma energy is 2.13 eV (2.2 at 46° from c, 2.2 at 37° from a and 2.0 along b). The plasmon is given for light polarised in the direction in which the crystal conducts best. With the transitions between bands, the lowest plasmon lies at 11.41 eV, where that polarisation's ε₁ rises through zero and ε₂, with the free electrons' part, is 0.51.", "For light polarised in the direction in which the crystal conducts best, the ε₂ of the transitions between bands is already over 1 at 0.3 eV, the lowest energy that is looked at, so no onset is given. A clear window, in which it stays under 1 just above the plasmon, is looked for only where the plasmon lies under 5 eV.", "The absorption of a small sphere of it in water has no strong, clear peak between 0.5 and 5 eV, but rises to 77 μm² per μm³ by 5 eV. The sphere's plasmon needs ε₁ near −3.5 and a small ε₂.", "From 0.48 eV to 1.26 eV, ε₁ is negative for one polarisation and positive for another, and that is the widest of several such stretches. But to count as hyperbolic it has to be larger in size than ε₂ in both, and no such range is 0.05 eV wide. Within that stretch it comes nearest at 1.04 eV, where ε is −8.3 + 45i nearly perpendicular to the ab plane and 4.6 + 40i at 3° from a."]}, "run_times": {"this_property": ["r²SCAN single point with independent-particle optics (12 atoms, 180 k-points, 275 bands, k·p interpolation between the k-points): 91 s on 16 vCPUs (AMD EPYC)."]}}